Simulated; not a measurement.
{"step": "SiH3Cl* → SiH2Cl* + H*", "covered_by": "F*, 25 in the cell, or 16.3 a nm²", "face": "NbSi₂(10-12)", "about": "Part of a network of reactions for the thermal atomic layer deposition of NbSi2 on itself. The slab was cut from the crystal at rev-vdW-DF2's lattice (a = 4.810, c = 6.607 Å), and is 7.6 Å thick, with its lowest 52% of atoms held and Si outermost. In rev-vdW-DF2 it had the lowest surface energy, by only 1 to 3%, of 24 endings of 6 low-index faces that aren't polar, each in its smallest cell, at chemical potentials midway between those of the film's equilibria with its two neighbouring solids. In rev-vdW-DF2's tests of this slab with Cl, CO and an adatom, a finer k-mesh than the energies' moved an energy of adsorption by up to 0.006 eV (0.5%), a wider cell (where the site was the same) by 0.01 eV (1.0%), and more held layers by 0.03 eV (2.5%), where the percentages are of those energies' mean size.", "method": "Plane-wave PAW DFT in our DFT code. rev-vdW-DF2 made the structures and vibrations, from starts that learned potentials proposed, and r²SCAN+rVV10, optB88-vdW and RPBE are single points on those structures. optB88-vdW is close kin to rev-vdW-DF2, so their agreement shows little. RPBE has no dispersion, so it binds large fragments too weakly, to the slab and to each other. A star marks what is adsorbed. Energies are electronic, with no zero-point energy unless they say so. PET-MAD ran with D3 dispersion. The slab is Nb27Si60, with its lowest 45 atoms held, in a cell of 1.53 nm² by 25 Å, with a dipole correction. Its k-mesh is 2×2 shifted for structures and 3×3 shifted for energies, which are extrapolated from a Gaussian smearing of 0.2 eV. Each energy had a search for lower electronic states. rev-vdW-DF2's also tested for a magnet, and the other methods have spin only where it found one. In a bond or a structure the slab's atoms are marked (s) and the layer's (l), and z is from the slab's highest atom under the layer alone. Atoms count as bonded within 1.22 times the sum of their covalent radii plus 0.1 Å, and hollows of different stacking aren't told apart. Wavenumbers are with the slab held still, so by the reduced mass the stretch of a bond to one of its atoms is too low, by up to about half where that atom is much the lighter. The layer is held still too, so the stretch of a heavy atom's bond to one of its light atoms can be several times too low. The layer's copies are spectators, and whatever the equation names is added to them. Every structure has that same count, which stay whole on the slab but are arranged anew, and its energy is taken against the layer alone, as its own search arranged it, which needn't be the lowest way. What is added can squeeze the spectators into the rest of a small cell, which can cost more than on a wide face at this coverage. Only a metal atom that is added, bare or in a complex, may bond to spectators, and not if one of its ligands is their like. Any other bond to one counts as another species, and so as another step. Whether such a layer would form, or last at a process's temperature, isn't tested here. Each reactant and product is at its lowest found, in a cell of its own with the whole layer. But SiH3Cl* was sought by landing the free molecule, so a lower form may lie behind a barrier. A path may pass through such a form, and the values still count from the given one.", "the_layer_alone_in_rev-vdW-DF2": {"copies_by_their_bonds": {"F to 1 Si": 13, "F to 1 Nb and 1 Si": 10, "F to 2 Nb and 1 Si": 2}, "copies_under_a_slab_atom": 3, "it_rebuilds_the_face": "It moves atoms of the slab by up to about 1.6 Å."}, "search": "The learned potential PET-MAD began 18 scans and 40 guesses with the bonds half made, tried tops in 112 further arrangements of the spectators, and refined the lowest. DFT tried 1 of its lowest paths, and a lower one may exist. Moves between sites, of the spectators too, are taken to be faster than the step.", "known_errors": ["Against 15 barriers of small molecules on Ru, Rh, Ir and NiAl, derived from measurements (three are those of functionals that match molecular beams, one of them RPBE), the mean absolute error was 0.41 eV (46% of the mean size) in rev-vdW-DF2, 0.50 (55%) in r²SCAN+rVV10, 0.35 (39%) in optB88-vdW and 0.16 (18%) in RPBE. On average rev-vdW-DF2 put the 7 from the gas 0.56 eV (77%) too low, the 5 splittings on the surface 0.29 eV (31%) too low and the 3 recombinations 0.28 eV (22%) too high. In rev-vdW-DF2, 29 differences between them of over 0.2 eV (0.87 on average) were 58% off, and 86% had the right sign. So rev-vdW-DF2 missed our pass mark (0.2 eV and 25%, with differences under 50% off and 85% right in sign). RPBE met it. Trends between faces are barely tested. No measured case had a halogen, a precursor or a large ligand, or was on Mo or a silicide.", "That check is of clean faces. Among spectators only two values were checked, water's binding among O on Ru and CO's barrier to burning among O on Rh (with 0.44 of a layer, against the measured 0.5), and the mean absolute error was 0.18 eV (20% of the mean size) in rev-vdW-DF2, 0.33 (37%) in r²SCAN+rVV10, 0.18 (21%) in optB88-vdW and 0.27 (30%) in RPBE. These are too few for a pass.", "A lower arrangement may exist. A fragment that is no step's reactant has seldom had such a start.", "Of 161 random states and tops on covered faces, a search twice as long from another seed found one lower by over 0.1 eV for 29 (18%), by 1.12 eV at most, and only a higher one for 25. It found one for 1 of the 2 that had none.", "In 14 random cases with no spin in the narrower cells, VASP's r²SCAN+rVV10 gave the saddles' heights over their two ends within 0.008 eV of this program's on average (1.0% of their mean size), and 0.04 eV at worst."], "outcome": "On the lowest proposed path DFT couldn't converge this step's saddle, so the barrier is only an estimate, which may be too high or too low. The top is no stationary point: DFT relaxed it with its reacting coordinates held where PET-MAD's path was highest, and with springs on any other bond within the adsorbate that was about to part. ", "top_above_the_free_molecule_eV": {"clean": {"rev-vdW-DF2": -0.98, "r²SCAN+rVV10": -1.01, "optB88-vdW": -0.81, "RPBE": -0.19}}, "top_above_the_products_eV": {"clean": {"rev-vdW-DF2": 0.5, "r²SCAN+rVV10": 0.59, "optB88-vdW": 0.43, "RPBE": 0.47}}, "in_rev-vdW-DF2": {"apart": {"H*": "H to 2 Nb", "SiH2Cl*": "Si to 1 Si"}, "at_the_top": {"bonds_to_the_slab_Å": {"Si1–Si(s)": [2.54], "H3–Si(s)": [1.58]}, "own_bonds_Å": {"Si1–H2": 1.48, "Si1–H3": 1.86, "Si1–H4": 1.49, "Si1–Cl5": 2.06}, "bader_charge_e": -0.19, "bader_charges_e": {"Si1": 2.3, "H2": -0.6, "H3": -0.63, "H4": -0.56, "Cl5": -0.7}, "work_function_eV": {"the_layer_alone": 6.24, "with_it": 6.01}, "wavenumbers_cm-1": "342i 71 103 133 155 257 355 514 624 692 771 897 1707 2177 2216", "to_the_nearest_spectators_Å": ["H3–F(l) 2.14", "H4–F(l) 2.56", "H2–F(l) 2.70"]}}, "notes": ["In rev-vdW-DF2 the top's layer and slab, relaxed by themselves, lie 0.32 eV below the layer against which the reactant is taken, so no energy or rate is taken from the reactant's state."], "doubts": ["Some of these results are doubtful; see the notes after them."], "notes_on_the_results": {"doubts": ["H*, with the layer, moves an atom of the slab by about 1.56 Å, so it doesn't simply lie on the face as that was cut.", "In rev-vdW-DF2 1 of 6 starts of H* didn't stay as they were. The lowest of those moved an atom of the surface by 2.3 Å, 0.95 eV below the given state, which may be short-lived.", "SiH2Cl*, with the layer, moves an atom of the slab by about 1.59 Å, so it doesn't simply lie on the face as that was cut."]}, "run_times": ["a search for a fragment's layers with the learned potential PET-MAD (123 atoms): 4,929 s on 16 vCPUs (AMD EPYC).", "anneals by molecular dynamics, and relaxations with a learned potential, and not DFT (112 atoms): 161 s on one shared H100.", "relaxations with a learned potential, and not DFT (112 atoms): 2 s on one shared H100.", "rev-vdW-DF2 relaxation of a slab in our DFT code, 5 runs (112 atoms): 68 to 165 s each on 16 vCPUs (AMD EPYC).", "rev-vdW-DF2 single point on a slab in our DFT code, with a search for lower electronic states, 6 runs (112 to 117 atoms): 32 to 588 s each on 16 vCPUs (AMD EPYC, Intel Xeon).", "a search for a fragment's poses with the learned potential PET-MAD (92 atoms): 336 s on 16 vCPUs (AMD EPYC).", "a search for a step's saddles with the learned potential PET-MAD, 2 runs (92 to 117 atoms): 641 to 1,920 s each on 16 vCPUs (AMD EPYC, Intel Xeon).", "a search for a fragment's poses among spectators with the learned potential PET-MAD (117 atoms): 1,379 s on 16 vCPUs (AMD EPYC).", "rev-vdW-DF2 search for a saddle and its ends in our DFT code, with the learned potential PET-MAD choosing the steps (117 atoms): 1,881 s on 16 vCPUs (Intel Xeon).", "r²SCAN+rVV10 single point on a slab in our DFT code, with a search for lower electronic states, 3 runs (112 to 117 atoms): 140 to 340 s each on 16 vCPUs (AMD EPYC, Intel Xeon).", "optB88-vdW single point on a slab in our DFT code, with a search for lower electronic states, 3 runs (112 to 117 atoms): 81 to 226 s each on 16 vCPUs (Intel Xeon).", "RPBE single point on a slab in our DFT code, with a search for lower electronic states, 3 runs (112 to 117 atoms): 46 to 142 s each on 16 vCPUs (AMD EPYC, Intel Xeon).", "rev-vdW-DF2 force constants of an adsorbate by finite differences in our DFT code (117 atoms): 827 s on 16 vCPUs (Intel Xeon)."]}